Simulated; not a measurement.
{"formula": "KScMo2O8", "space_group": "P-3m1", "property": "lattice thermal conductivity", "of": {"temperature_K": 300}, "method": {"name": "harmonic phonons by finite displacements in r²SCAN", "program": "Our DFT code for the forces and phonopy 4.13 for the interpolation, with our own scripts for the force constants and sums", "known_error": "In our tests of r²SCAN, 11 of 136 crystals with a measured structure had an imaginary mode, and in 7 crystals whose lowest mode was at 20i to 73i cm⁻¹, VASP's lay within 9 cm⁻¹ of it."}, "notes": ["The remaining notes are on the crystal's structure and ground state.", "In a wide-gap oxide of Ti, V, Nb, Ta, Mo or W, the gap in r²SCAN is typically 0 to 15% below the measured edge of absorption, by our tests."], "caution": "Some of these results are doubtful; see the notes after them.", "structure": {"cell": {"a": 5.793, "c": 7.171}, "sites": [["K", "1a", 0, 0, 0], ["Sc", "1b", 0, 0, 0.5], ["Mo", "2d", "1/3", "2/3", 0.2441], ["O", "2d", "1/3", "2/3", 0.0042], ["O", "6i", 0.1652, 0.8348, 0.3232]], "relaxed_in": "r²SCAN", "starting_structure": "a calculated one from the Materials Project"}, "values": {"conductivity_W_per_m_K": null}, "ground_state": {"method": "r²SCAN", "program": "our DFT code", "energy_above_hull_meV_per_atom": 0, "magnetic_order": "none"}, "notes_on_the_results": {"notes": ["No conductivity was calculated, since the Boltzmann equation needs every phonon to be real.", "There are imaginary modes at 2 of the 4 wavevectors that were calculated. The lowest calculated mode is 36i cm⁻¹ at A. It has 53% of its kinetic energy on O, 37% on K and 11% on Mo. K moves furthest. So the crystal would distort at 0 K, unless zero-point motion prevents it. Heat can make such a structure stable, which harmonic phonons can't show."]}, "run_times": {"this_property": ["Our DFT code, r²SCAN single point, 13 runs (12 atoms, 4×4×4 k-mesh): 13 to 20 s each on 4 vCPUs (AMD EPYC), summing to 3.9 min.", "Our DFT code, r²SCAN single point, 29 runs (24 atoms, 32 k-points): 11 to 18 s each on 16 vCPUs (AMD EPYC), summing to 7.0 min.", "Our DFT code, r²SCAN DFPT permittivity and Born charges with their ground state (12 atoms, 4×4×4 k-mesh, further k-points of its own for the field's response): 9 s on 16 vCPUs (AMD EPYC).", "phonopy, phonon spectrum and thermal properties from given force constants (12 atoms): 4 s on 4 vCPUs (AMD EPYC).", "phonopy, phonon density of states from given force constants (12 atoms): 3 s on 4 vCPUs (AMD EPYC).", "Together these used 2.2 vCPU-hours."]}}